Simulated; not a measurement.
{"formula": "La2Co2Sn", "space_group": "C2/c", "property": "orbital make-up of the electronic states", "method": {"name": "r²SCAN, with Löwdin's projections of the states", "program": "our DFT code", "known_error": "In our tests on 61 crystals, our DFT code and VASP agreed within 0.05 eV on a centre and 1 point on a share nine times in ten, but another choice of orbitals often changes a share by 10 to 60% of itself, and typically moves a centre by 0.1 eV, or by 0.3 for an early metal's d and 0.7 for a metal's p."}, "notes": ["Our DFT code projects the states on free atoms' orbitals, made orthogonal by Löwdin's method, and our own script averages over energy, so counts and shares are approximate.", "A shell's centre is the mean energy of the middle 80% of its filled states, over all its element's atoms, and its marks are the means around their 10% and 90% points. Its count includes its share of the bonds, so a formally empty shell has one too.", "Energies are from the Fermi level, and states are counted down to −12 eV, or −17 for La 5d, Sn 5s and Sn 5p. A shell may have gaps between its marks, so its centre is a mean and needn't be a level. Weight in a distant band can pull a mark far out, and the centre too.", "Densities of states are of both spins, and are converged to about 5%, except beside narrow peaks and in dips. Those at the Fermi level are averaged over about 0.1 eV, so beside a steep edge they take in its tail.", "The rest of the states lies in shells that aren't named, such as most elements' outer s, or in no orbital, as between the atoms. Most metals' empty p shells aren't projected on, so their neighbours' counts and shares take in part of that weight.", "The d shell of La is wide enough to take in part of the neighbours' states, so its weight in the filled states and at the Fermi level can be too high.", "The f shell of La is empty in the free atom, so its count is mixed in from other states, and its weight in the filled states and at the Fermi level depends much on the projection.", "These states are calculated without spin–orbit coupling, which would split Sn 5p.", "The remaining notes are on the crystal's structure and ground state.", "r²SCAN puts the magnetic metals Cr, Fe and Co too low in energy beside many of their compounds, so one that has been made can seem unstable, most of all where that element is among its competing phases.", "r²SCAN can give a metal moments that are too large, or that the real one lacks, and can choose the wrong order."], "structure": {"cell": {"a": 10.053, "b": 5.863, "c": 8.036, "beta": 103.56}, "sites": [["La", "8f", 0.1493, 0.1354, 0.15], ["Co", "8f", 0.1553, 0.3489, 0.4983], ["Sn", "4e", 0, 0.631, 0.25]], "relaxed_in": "r²SCAN", "starting_structure": "a guess, made by putting other elements into a known structure and scaling its cell"}, "values": {"filled_shells": {"La 5d": {"electrons_per_atom": 2.3, "centre_eV": -1.93, "lower_mark_eV": -5.1, "upper_mark_eV": -0.4}, "La 4f": {"electrons_per_atom": 0.2, "centre_eV": -1.3, "lower_mark_eV": -3.1, "upper_mark_eV": -0.2}, "Co 3d": {"electrons_per_atom": 7.8, "centre_eV": -2.02, "lower_mark_eV": -3.4, "upper_mark_eV": -0.7}, "Sn 5s": {"electrons_per_atom": 1.4, "centre_eV": -7.52, "lower_mark_eV": -8.1, "upper_mark_eV": -4.4}, "Sn 5p": {"electrons_per_atom": 3.0, "centre_eV": -2.25, "lower_mark_eV": -4.1, "upper_mark_eV": -0.6}}, "states_at_the_fermi_level_per_eV_per_atom": 0.64, "mean_states_per_eV_per_atom_in_ranges_from_the_fermi_level": {"−1.5 to 0 eV": 1.19, "−0.3 to 0 eV": 0.77, "0 to 0.3 eV": 0.61, "0 to 1.5 eV": 0.98}, "shares_at_the_fermi_level_percent": {"Co 3d": 44, "La 5d": 32, "Sn 5p": 7, "La 4f": 4, "Sn 5s": 1, "the rest": 11}, "states_at_the_fermi_level_per_eV_per_atom_of_its_element": {"La 5d": 0.52, "La 4f": 0.067, "Co 3d": 0.72, "Sn 5s": 0.024, "Sn 5p": 0.24}}, "ground_state": {"method": "r²SCAN", "program": "our DFT code", "energy_above_hull_meV_per_atom": 169, "magnetic_order": "antiferromagnetic"}, "notes_on_the_results": {"notes": ["Within 1.5 eV of the Fermi level the density of states, per eV and atom and averaged over about 0.1 eV, is highest (1.82) at the lower end of that range. Within 1.5 eV of the Fermi level it is lowest (0.61) at +0.05 eV."]}, "run_times": {"this_property": ["Our DFT code, r²SCAN single point with density of states (10 atoms, 245 k-points, 1,521-point k-mesh for the density of states, spin-polarised): 4.5 min on 16 vCPUs (AMD EPYC)."]}}